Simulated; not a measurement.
{"formula": "Na2Cd(SO4)2", "space_group": "C2/c", "property": "electronic permittivity and Born charges", "method": {"name": "HSE06 perturbation theory, with the ions held, on the structure from r²SCAN", "program": "dft", "known_error": "In our tests of HSE06 on 19 crystals without moments, the electronic permittivity was typically 2% from the measured one, and at worst 35% too low."}, "notes": ["The indices and the reflectance, at normal incidence, hold well below the gap and above the vibrations, and the polarisability is by Clausius and Mossotti's relation. A single permittivity is a mean over directions, and the single index and the reflectance follow from the mean electronic permittivity. The principal indices are listed lowest first, and the birefringence is their spread.", "Tensors have x along a and y in the plane of a and b, and a Born tensor is that of the atom at its site's listed position, with a row for each direction of the field. An element's sites are numbered in the structure's order.", "The structure's stability wasn't tested in HSE06.", "The remaining notes are on the crystal's structure and ground state.", "The gap in r²SCAN is typically 20 to 30% too narrow, by our tests."], "structure": {"cell": {"a": 10.005, "b": 8.211, "c": 8.606, "beta": 113.86}, "sites": [["Na", "8f", 0.1379, 0.0551, 0.436], ["Cd", "4e", 0, 0.5657, 0.25], ["S", "8f", 0.1895, 0.2866, 0.1883], ["O", "8f", 0.1157, 0.1283, 0.1336], ["O", "8f", 0.1363, 0.4106, 0.0524], ["O", "8f", 0.1497, 0.2288, 0.7527], ["O", "8f", 0.1587, 0.3461, 0.3348]], "relaxed_in": "r²SCAN", "starting_structure": "a measured one from the Crystallography Open Database"}, "values": {"electronic_permittivity": 2.46, "refractive_index": 1.57, "principal_refractive_indices": [1.553, 1.573, 1.578], "birefringence": 0.025, "reflectance_below_the_gap": 0.049, "electronic_polarisability_Å3_per_formula_unit": 12.6, "electronic_permittivity_tensor": [[2.49, 0, 0], [0, 2.47, 0], [0, 0, 2.41]], "born_charges_e": [{"site": "Na", "mean": 1.14, "tensor": [[1.08, -0.04, -0.02], [-0.07, 1.19, -0.15], [-0.01, -0.06, 1.15]]}, {"site": "Cd", "mean": 2.58, "tensor": [[2.72, 0, 0.16], [0, 2.59, 0], [0.11, 0, 2.44]]}, {"site": "S", "mean": 3.5, "tensor": [[3.69, -0.11, -0.13], [-0.49, 3.46, 0.13], [-0.07, -0.28, 3.33]]}, {"site": "O1", "mean": -1.37, "tensor": [[-1.2, -0.31, -0.07], [-0.32, -1.87, -0.33], [-0.08, -0.22, -1.06]]}, {"site": "O2", "mean": -1.51, "tensor": [[-1.05, 0.13, -0.01], [0.14, -1.51, 0.55], [-0.01, 0.72, -1.97]]}, {"site": "O3", "mean": -1.53, "tensor": [[-2.34, 0.37, -0.37], [0.56, -1.18, 0.11], [-0.37, 0.1, -1.05]]}, {"site": "O4", "mean": -1.51, "tensor": [[-1.54, 0.45, 0.52], [0.48, -1.38, -0.35], [0.48, -0.25, -1.62]]}]}, "ground_state": {"method": "r²SCAN", "program": "dft", "energy_above_hull_meV_per_atom": 0, "magnetic_order": "none"}, "run_times": {"this_property": ["HSE06 single point (26 atoms, 9 k-points): 11 s on 16 vCPUs (AMD EPYC).", "HSE06 DFPT permittivity and Born charges with their ground state (26 atoms, 9 k-points, further k-points of its own for the field's response): 76 s on 16 vCPUs (AMD EPYC).", "Together these used 23 vCPU-minutes."]}}